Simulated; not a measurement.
{"formula": "Ba2SnTe2F2", "space_group": "P-4m2", "property": "band gap under pressure", "method": {"name": "r²SCAN+rVV10, from cells of slightly less and more volume with the shape and atoms relaxed, at 0 K", "program": "dft", "known_error": "In our tests of r²SCAN on nine mostly stiff crystals without moments, the gap's dE/d ln V was on average 1.0 eV from the measured one and its dE/dP 7 meV per GPa, though a soft crystal's error per GPa can be many times that."}, "notes": ["The slopes leave out spin–orbit coupling, which can change them.", "The remaining notes are on the crystal's structure and ground state.", "Without spin–orbit coupling, a narrow gap in r²SCAN+rVV10 of a compound of Sb, Te, Hg or Tl can be too wide as well as too narrow.", "With spin–orbit coupling a gap in r²SCAN+rVV10 is usually too narrow, so it needn't be nearer the real one than the gap without."], "caution": "Some of these results are doubtful; see the notes after them.", "structure": {"cell": {"a": 4.496, "c": 10.56}, "sites": [["Ba", "2g", 0, 0.5, 0.3661], ["Sn", "1a", 0, 0, 0], ["Te", "2g", 0, 0.5, 0.7986], ["F", "1c", 0.5, 0.5, 0.5], ["F", "1d", 0, 0, 0.5]], "relaxed_in": "r²SCAN+rVV10", "starting_structure": "a calculated one from the Open Quantum Materials Database"}, "values": {"gap_slope_with_pressure_meV_per_GPa": -48.7, "gap_slope_with_log_volume_eV": 1.98, "least_direct_gap_slope_with_log_volume_eV": 1.06, "hydrostatic_bulk_modulus_GPa": 40.7}, "ground_state": {"method": "r²SCAN+rVV10", "program": "dft", "energy_above_hull_meV_per_atom": 84, "band_gap_eV": 1.19, "band_gap_with_spin_orbit_eV": 0.98, "magnetic_order": "none"}, "notes_on_the_results": {"notes": ["With 2% less and more volume (steps of 0.02 in ln V), and the shape and atoms relaxed, the pressure changes by +0.85 and −0.78 GPa, which is a bulk modulus of 40.7 GPa. Each 1% of volume changes a by 0.33% and c by 0.34%.", "The r²SCAN+rVV10 gap changes by −41 meV when squeezed and by +39 meV when stretched, so dE/d ln V is 1.98 eV and dE/dP is −48.7 meV per GPa.", "The least direct gap changes by −23 meV when squeezed and by +20 meV when stretched, so its dE/d ln V is 1.06 eV and its dE/dP is −26.1 meV per GPa.", "Its elastic constants didn't settle whether the structure is mechanically stable, and these results are for it with its symmetry kept."]}, "run_times": {"this_property": ["r²SCAN+rVV10 relaxation in a fixed cell, 5 runs (7 atoms, 196 k-points): from 7 s (1 step) to 10 s (3 steps) on 16 vCPUs (AMD EPYC), summing to 43 s.", "r²SCAN+rVV10 single point with band energies, 3 runs (7 atoms, 75 k-points, bands at 33 k-points): 6 s each on 4 vCPUs (AMD EPYC), summing to 18 s.", "Together these used 13 vCPU-minutes."]}}